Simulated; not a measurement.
{"formula": "BaSrCa2In2", "space_group": "P-3m1", "property": "relaxed structure and formation energy", "method": {"name": "r²SCAN", "program": "dft", "known_error": "On alloys and other crystals with few anions or none in our tests, it missed measured formation enthalpies by 0.05 eV per atom and volumes by 1.5% on average. Its competing phases and elements may have used any of our builds. Put on one zero, their energies agreed within 0.13 meV per atom in nine of ten, but about one magnetic run in fifty ended in another state."}, "notes": ["A learned potential took the relaxation's first steps, and DFT finished it. No distortion of lower symmetry was looked for, except any that an order of spins or orbitals brings, so the crystal may be unstable against one.", "The hull is built from a list of measured and predicted phases of these elements, in the same method. Most of those were relaxed by a learned potential and then loosely by DFT, which in a few left the potential's cell as it was.", "The states at the Fermi level are averaged over about 0.1 eV.", "The formation energy is relative to bcc Ba, fcc Sr (ferromagnetic in r²SCAN, unlike the real metal; the moments lower that metal by about 8 meV per Sr atom), fcc Ca and tetragonal In.", "Our list of phases has no other structure of this formula, so none was compared."], "caution": "Some of these results are doubtful; see the notes after them.", "values": {"formation_energy_eV_per_atom": -0.393, "energy_above_hull_meV_per_atom": 59, "cohesive_energy_eV_per_atom": 2.53, "band_gap_eV": 0.0, "states_at_fermi_level_per_eV_per_atom": 0.77, "unenhanced_sommerfeld_coefficient_mJ_per_K2_per_mol_of_atoms": 1.8, "density_g_per_cm3": 3.98, "volume_Å3_per_atom": 37.22, "magnetic_order": "ferromagnetic", "kind_of_order_is_decided_in_this_method": false, "net_moment_μB_per_formula_unit": 1.57, "dimensions_of_bonding": 3, "is_polar": false, "nearest_neighbours_Å": {"Ca–In": 3.28, "Sr–Ca": 3.71, "Ba–In": 3.92}, "neighbours": {"Ba": "6 In at 3.92 Å, 6 Ca at 3.99 Å and 2 Sr at 3.99 Å", "Sr": "6 Ca at 3.71 Å, 6 In at 3.77 Å and 2 Ba at 3.99 Å", "Ca": "4 In (3 at 3.28 and 1 at 3.57 Å), 3 Sr at 3.71 Å and 3 Ba at 3.99 Å", "In": "4 Ca (3 at 3.28 and 1 at 3.57 Å), 3 Sr at 3.77 Å and 3 Ba at 3.92 Å"}, "lowest_mixture_of_other_formulas": [{"formula": "Ca8In3", "space_group": "P-1", "share_of_atoms": 0.458, "formation_energy_eV_per_atom": -0.423, "structure_is_from": "the Materials Project"}, {"formula": "BaIn", "space_group": "Cmcm", "share_of_atoms": 0.255, "formation_energy_eV_per_atom": -0.579, "structure_is_from": "the Materials Project"}, {"formula": "Sr28In11", "space_group": "Imm2", "share_of_atoms": 0.232, "formation_energy_eV_per_atom": -0.388, "structure_is_from": "the Materials Project"}, {"formula": "Ba28In11", "space_group": "Imm2", "share_of_atoms": 0.055, "formation_energy_eV_per_atom": -0.395, "structure_is_by_analogy": true}], "energy_above_that_mixture_meV_per_atom": 59}, "structure": {"cell": {"a": 5.684, "c": 7.98}, "sites": [["Ba", "1a", 0, 0, 0], ["Sr", "1b", 0, 0, 0.5], ["Ca", "2d", "1/3", "2/3", 0.2837], ["In", "2d", "1/3", "2/3", 0.7315]], "relaxed_in": "r²SCAN", "before_relaxation": {"source": "a calculated one from the Alexandria database", "space_group": "P-3m1", "cell": {"a": 5.731, "c": 7.736}, "sites": [["Ba", "1a", 0, 0, 0], ["Sr", "1b", 0, 0, 0.5], ["Ca", "2d", "1/3", "2/3", 0.2639], ["In", "2d", "1/3", "2/3", 0.7441]]}}, "notes_on_the_results": {"notes": ["The magnetic order is undecided, since a rougher run with opposed spins, which are slight within the atomic spheres, ended near or below parallel spins and wasn't followed up. DFT often gives a metal weak moments that the real one lacks, so this one's may not be real."]}, "run_times": {"relaxation_and_ground_state": ["The learned potential PET-MAD, first guess at the structure, which DFT may not use (6 atoms): 14 s on 4 vCPUs (AMD EPYC).", "r²SCAN single point, 6 runs: from 7 s (6 atoms, 48 k-points, spin-polarised) to 27 s (6 atoms, 144 k-points, spin-polarised, light settings) on 4 vCPUs, summing to 92 s.", "r²SCAN single point, 4 runs (12 atoms, 72 k-points, spin-polarised, light settings): 9 to 21 s each on 16 vCPUs (AMD EPYC), summing to 54 s.", "r²SCAN relaxation, 3 runs (6 atoms): from 18 s (525 k-points, 8 steps) to 22 s (525 k-points, spin-polarised, 4 steps) on 16 vCPUs (AMD EPYC), summing to 60 s.", "r²SCAN single point with band energies (6 atoms, 525 k-points, bands at 131 k-points, spin-polarised): 22 s on 16 vCPUs (AMD EPYC).", "Together these used 43 vCPU-minutes."]}}